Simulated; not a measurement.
{"material": "amorphous SiO₂/largely crystalline HfO₂ with an oxide layer of 50% La and 50% Pm", "family": "dipole layers between amorphous silica and largely crystalline hafnia", "design": {"dopant": "La", "codopant": "Pm", "share": 50}, "added_cations_1e14_per_cm2": {"La": 3.63, "Pm": 3.63}, "method": "Learned potentials made this structure. NEP89 quenched the two films, and PET-MAD relaxed them, and then, with every mass set to 25 u, melted the middle of the stack at 5000 K, held it at 3200 K for 4.5 ps, cooled it to 1400 K in 9 ps and then to 100 K, and relaxed it. r²SCAN in our DFT code at 500 eV (PAW, Γ point, dipole correction) then relaxed it for up to 12 steps, towards 0.12 eV/Å. Atoms tagged 0 stayed where the potentials put them, and those tagged 2 moved as one body. The undoped stacks' and crystalline oxides' values were calculated beforehand in our DFT code, with the same PAW files. A threshold shift is the vacuum step of a blank, which is the same stack with a layer of HfO₂, less this stack's. The learned potential is poor for open 4f shells, so it melted La in place of Pm, and only the DFT relaxation tells the two apart. There Pm is trivalent, with its 4f electrons held in the core, so their levels are left out of the gap.", "check_against_measurements": "This method missed its check: for six elements, differences between mean shifts were 0.32 V off, where 0.25 was allowed and predicting no change gives 0.44. That supports a large change's direction, and not its size. The other quantities are unchecked. No measured shift was compared for Pm.", "limits": "There is no silicon channel, gate metal or fixed charge, and the layer was put at the interface by hand. The potentials have no explicit long-range electrostatics. PET-MAD's energies favour large dipoles more than r²SCAN's do, so it probably exaggerates differences between layers. The slab's free faces can set its gap. The melt's height is fixed by an assumed volume for each oxide, which the added thickness mostly repeats.", "note": "This is one small glass. Its step scatters from glass to glass by 0.6 to 1.2 V, depending on the layer, so only the mean of many is a prediction. A state's shares are as our DFT code divides it among the atoms, and another division would give other shares.", "caution": "Some of these results are doubtful; see the notes after them.", "zero_of_the_shifts": "The blank only adds HfO₂ to HfO₂, which should shift nothing, yet its vacuum step lies 0.26 ± 0.05 V from that of the stack with no layer, for an unknown cause. So the zero of these shifts is unsure by about that much, and those from the blank were mostly more negative than the measured ones.", "threshold_shift_of_all_cells_V": {"mean": -0.675, "standard_error": 0.064, "cells": 128, "mean_from_the_stack_with_no_layer": -0.411}, "r2SCAN": {"vacuum_step_hafnia_less_silica_eV": -1.071, "slab_gap_eV": 4.068, "highest_filled_state_shares": {"O": 0.95, "Si": 0.02, "Hf": 0.0, "Pm": 0.01, "La": 0.0}, "lowest_empty_state_shares": {"O": 0.41, "Si": 0.0, "Hf": 0.58, "Pm": 0.0, "La": 0.01}, "threshold_shift_V": -0.705, "largest_force_left_eV_per_angstrom": 0.115, "dopants": {"La": {"effective_coordination_number": 5.13, "oxygen_bond_angstrom": 2.411, "share_of_its_oxygens_on_Si": 0.5, "share_of_its_oxygens_on_Hf": 0.56}, "Pm": {"effective_coordination_number": 5.39, "oxygen_bond_angstrom": 2.402, "share_of_its_oxygens_on_Si": 0.84, "share_of_its_oxygens_on_Hf": 0.21}}, "Si_O_Si_bridges": 36, "oxygens_on_one_Si": 24, "O_O_bonds": 0}, "structure_from_the_learned_potentials": {"cell_angstrom": [10.5, 10.5, 30.0], "elements": "O O Si O Si Si Si O O O O Si O O O O O O O Si O Si O Si O Si Si O O Si O Si O O O O O Si O O Si O Si Si O O Si O O O O Si Si O O O Si O Si O O O O O O O O Si O Si Si O O O O O Hf O O Hf Hf Hf O O Hf O O O O O Hf O O Hf Hf Hf Hf O O O O O Hf O Hf O O O Hf O O O O O O O Hf Hf Hf Hf Hf O Hf Hf O O O O O O Hf O O Hf O O O Hf O O Hf O O O Pm La O O O O Pm La O O O O Pm O Pm La La O O O", "tags": "10101110010010010110101010010010010000111011101000000100111001110110001011212111111121122221121212111121122121122222111111212111111121111221111111111111111111111111", "positions_angstrom": [[3.581, 1.244, 10.07], [4.858, 1.587, 7.731], [5.069, 6.948, 9.649], [4.294, 5.002, 6.809], [5.351, 4.112, 17.151], [3.172, 1.861, 11.613], [5.599, 9.075, 15.405], [9.667, 4.363, 6.214], [8.791, 8.791, 8.357], [9.674, 0.858, 12.474], [9.619, 6.216, 7.877], [8.195, 3.984, 6.834], [5.968, 8.05, 10.452], [8.882, 0.385, 5.262], [7.023, 5.058, 6.478], [10.34, 4.726, 10.009], [2.601, 3.229, 5.998], [3.388, 8.081, 12.352], [8.994, 2.753, 10.881], [2.325, 1.642, 6.098], [7.096, 9.097, 16.179], [7.65, 1.052, 6.108], [8.39, 9.146, 13.139], [9.894, 7.629, 8.613], [7.878, 6.497, 15.833], [5.708, 5.776, 7.066], [1.197, 8.036, 6.338], [1.802, 2.665, 11.564], [0.794, 8.129, 7.935], [0.125, 5.529, 6.783], [0.396, 9.54, 14.077], [8.999, 10.402, 8.363], [2.305, 1.253, 7.702], [2.231, 6.49, 18.278], [0.942, 1.291, 5.356], [7.701, 0.554, 7.66], [5.988, 5.991, 8.654], [3.509, 1.893, 8.608], [7.131, 1.058, 11.54], [9.146, 0.585, 15.086], [3.091, 6.615, 11.781], [0.524, 9.231, 5.485], [9.462, 10.219, 13.723], [8.149, 7.855, 16.613], [1.881, 0.989, 15.772], [8.339, 3.732, 8.431], [3.172, 4.626, 14.209], [3.242, 3.494, 8.618], [4.696, 9.592, 7.174], [5.389, 7.23, 6.404], [7.774, 2.646, 6.055], [4.857, 0.524, 6.473], [4.173, 8.086, 7.082], [7.741, 4.983, 10.734], [3.883, 7.493, 8.576], [3.593, 0.827, 5.489], [8.816, 4.113, 9.936], [5.48, 4.062, 18.8], [0.262, 6.03, 10.911], [1.544, 5.079, 7.443], [6.196, 0.616, 5.575], [8.007, 0.683, 17.994], [4.32, 6.079, 10.824], [9.929, 7.321, 10.214], [0.556, 6.672, 5.717], [9.163, 0.322, 9.902], [2.685, 5.574, 12.986], [10.387, 0.167, 5.842], [2.803, 8.039, 6.221], [2.924, 4.26, 7.213], [8.689, 1.16, 11.202], [10.269, 0.291, 7.453], [4.973, 2.689, 21.282], [2.492, 2.778, 22.076], [6.042, 4.484, 22.914], [2.983, 1.144, 20.268], [1.767, 6.23, 23.891], [5.084, 6.193, 21.135], [2.587, 5.111, 15.658], [1.483, 6.301, 20.13], [6.22, 6.161, 18.916], [2.089, 2.871, 16.239], [6.946, 5.781, 13.229], [8.473, 8.09, 21.908], [9.452, 0.981, 23.669], [0.371, 1.021, 20.667], [5.288, 8.0, 18.714], [6.04, 0.983, 22.921], [8.238, 2.731, 24.015], [3.096, 7.982, 23.852], [6.93, 6.236, 22.296], [7.775, 7.819, 18.216], [7.799, 4.967, 18.294], [1.767, 9.727, 23.894], [4.015, 7.983, 21.941], [6.93, 2.732, 22.296], [4.094, 2.472, 19.094], [8.236, 6.226, 24.011], [5.225, 5.751, 17.023], [4.774, 4.556, 14.169], [4.127, 3.062, 16.976], [2.102, 9.79, 18.404], [9.454, 4.482, 23.656], [1.789, 6.469, 10.794], [8.87, 1.061, 19.852], [3.092, 0.979, 23.842], [0.015, 2.724, 22.952], [4.663, 9.47, 16.692], [6.93, 9.733, 22.299], [8.44, 4.551, 21.913], [0.513, 7.994, 20.758], [8.235, 9.727, 24.022], [0.014, 6.229, 22.955], [0.014, 9.727, 22.964], [6.039, 7.983, 22.923], [0.727, 4.477, 24.728], [3.969, 4.454, 21.949], [4.022, 0.947, 22.05], [6.414, 9.895, 18.342], [8.921, 4.434, 19.83], [6.159, 5.813, 15.022], [9.866, 2.75, 19.063], [9.452, 7.982, 23.664], [9.087, 7.991, 19.929], [3.094, 4.483, 23.84], [7.613, 6.368, 20.38], [7.674, 2.728, 20.376], [2.538, 9.744, 22.049], [9.968, 9.708, 19.21], [3.06, 4.186, 20.112], [3.305, 8.271, 17.953], [4.978, 9.726, 21.479], [0.726, 0.982, 24.738], [1.314, 2.768, 20.198], [7.41, 9.729, 20.167], [2.07, 2.552, 18.326], [5.322, 10.018, 14.138], [1.766, 2.728, 23.889], [0.726, 7.976, 24.736], [8.42, 0.867, 21.922], [1.425, 9.798, 20.266], [0.461, 4.551, 20.595], [5.265, 0.892, 18.753], [2.594, 6.195, 21.988], [5.259, 10.118, 11.777], [2.651, 9.529, 14.199], [4.608, 2.49, 12.029], [0.239, 3.643, 16.075], [10.145, 5.8, 12.37], [2.987, 8.065, 20.132], [6.594, 3.538, 12.451], [8.555, 2.676, 16.122], [6.5, 3.818, 16.058], [8.472, 3.225, 13.909], [3.124, 0.43, 12.418], [2.076, 8.221, 16.257], [0.181, 3.359, 12.991], [10.071, 6.345, 19.097], [7.959, 7.204, 11.901], [0.305, 10.146, 16.757], [0.728, 6.245, 16.534], [5.282, 7.573, 14.91], [9.708, 8.149, 16.475], [2.42, 3.178, 14.167]]}, "structure_after_r2SCAN": {"cell_angstrom": [10.5, 10.5, 30.0], "elements": "O O Si O Si Si Si O O O O Si O O O O O O O Si O Si O Si O Si Si O O Si O Si O O O O O Si O O Si O Si Si O O Si O O O O Si Si O O O Si O Si O O O O O O O O Si O Si Si O O O O O Hf O O Hf Hf Hf O O Hf O O O O O Hf O O Hf Hf Hf Hf O O O O O Hf O Hf O O O Hf O O O O O O O Hf Hf Hf Hf Hf O Hf Hf O O O O O O Hf O O Hf O O O Hf O O Hf O O O Pm La O O O O Pm La O O O O Pm O Pm La La O O O", "tags": "10101110010010010110101010010010010000111011101000000100111001110110001011212111111121122221121212111121122121122222111111212111111121111221111111111111111111111111", "positions_angstrom": [[3.562, 1.193, 10.045], [4.858, 1.587, 7.731], [5.063, 6.945, 9.629], [4.294, 5.002, 6.809], [5.117, 4.027, 16.925], [3.05, 1.932, 11.535], [5.416, 8.972, 15.183], [9.667, 4.363, 6.214], [8.791, 8.791, 8.357], [9.514, 0.854, 12.419], [9.619, 6.216, 7.877], [8.195, 3.984, 6.834], [5.964, 8.053, 10.431], [8.882, 0.385, 5.262], [7.023, 5.058, 6.478], [10.314, 4.703, 9.98], [2.601, 3.229, 5.998], [3.373, 8.216, 12.059], [8.901, 2.756, 10.863], [2.325, 1.642, 6.098], [6.904, 8.979, 15.945], [7.65, 1.052, 6.108], [8.245, 9.076, 12.91], [9.894, 7.629, 8.613], [7.726, 6.392, 15.613], [5.708, 5.776, 7.066], [1.197, 8.036, 6.338], [1.597, 2.578, 11.405], [0.794, 8.129, 7.935], [0.125, 5.529, 6.783], [0.217, 9.444, 13.909], [8.999, 10.402, 8.363], [2.305, 1.253, 7.702], [1.947, 6.39, 18.011], [0.942, 1.291, 5.356], [7.701, 0.554, 7.66], [5.988, 5.991, 8.654], [3.509, 1.893, 8.608], [6.96, 1.08, 11.413], [8.926, 0.447, 14.939], [3.059, 6.694, 11.653], [0.524, 9.231, 5.485], [9.288, 10.132, 13.564], [7.946, 7.75, 16.407], [1.698, 0.938, 15.451], [8.339, 3.732, 8.431], [3.051, 4.626, 14.016], [3.242, 3.494, 8.618], [4.696, 9.592, 7.174], [5.389, 7.23, 6.404], [7.774, 2.646, 6.055], [4.857, 0.524, 6.473], [4.173, 8.086, 7.082], [7.698, 4.996, 10.675], [3.883, 7.493, 8.576], [3.593, 0.827, 5.489], [8.792, 4.112, 9.924], [5.198, 3.978, 18.575], [0.23, 5.99, 10.9], [1.544, 5.079, 7.443], [6.196, 0.616, 5.575], [7.722, 0.592, 17.749], [4.295, 6.069, 10.771], [9.862, 7.285, 10.221], [0.556, 6.672, 5.717], [9.11, 0.333, 9.894], [2.666, 5.784, 12.949], [10.387, 0.167, 5.842], [2.803, 8.039, 6.221], [2.924, 4.26, 7.213], [8.534, 1.172, 11.149], [10.269, 0.291, 7.453], [4.68, 2.579, 21.007], [2.2, 2.662, 21.806], [5.735, 4.37, 22.64], [2.68, 1.058, 19.98], [1.46, 6.116, 23.616], [4.794, 6.08, 20.85], [2.452, 5.02, 15.489], [1.19, 6.182, 19.861], [5.94, 6.068, 18.687], [1.899, 2.805, 15.947], [6.763, 5.789, 13.024], [8.172, 7.987, 21.642], [9.145, 0.868, 23.394], [0.082, 0.92, 20.405], [5.018, 7.901, 18.478], [5.733, 0.87, 22.647], [7.931, 2.618, 23.741], [2.79, 7.868, 23.578], [6.623, 6.122, 22.021], [7.509, 7.697, 17.983], [7.529, 4.854, 18.057], [1.46, 9.614, 23.62], [3.716, 7.873, 21.671], [6.624, 2.619, 22.022], [3.821, 2.372, 18.823], [7.929, 6.112, 23.737], [4.988, 5.666, 16.794], [4.648, 4.464, 13.984], [3.919, 2.947, 16.72], [1.862, 9.676, 18.159], [9.147, 4.368, 23.381], [1.734, 6.49, 10.714], [8.584, 0.958, 19.588], [2.786, 0.866, 23.567], [-0.291, 2.61, 22.678], [4.46, 9.398, 16.445], [6.624, 9.62, 22.025], [8.128, 4.436, 21.648], [0.231, 7.88, 20.515], [7.929, 9.614, 23.747], [-0.292, 6.116, 22.681], [-0.293, 9.614, 22.69], [5.733, 7.87, 22.648], [0.42, 4.363, 24.454], [3.66, 4.337, 21.68], [3.715, 0.84, 21.774], [6.144, 9.811, 18.085], [8.645, 4.331, 19.574], [5.995, 5.746, 14.818], [9.585, 2.644, 18.777], [9.145, 7.868, 23.39], [8.819, 7.881, 19.675], [2.788, 4.37, 23.566], [7.344, 6.26, 20.133], [7.39, 2.614, 20.117], [2.239, 9.637, 21.778], [9.7, 9.602, 18.96], [2.763, 4.072, 19.837], [3.056, 8.146, 17.713], [4.672, 9.614, 21.204], [0.42, 0.868, 24.463], [1.025, 2.656, 19.899], [7.122, 9.623, 19.911], [1.783, 2.475, 18.01], [5.217, 9.92, 13.911], [1.459, 2.615, 23.614], [0.419, 7.862, 24.462], [8.117, 0.753, 21.654], [1.132, 9.689, 20.002], [0.179, 4.428, 20.352], [4.995, 0.793, 18.53], [2.297, 6.079, 21.723], [5.107, 10.111, 11.641], [2.508, 9.516, 14.002], [4.42, 2.727, 11.847], [0.044, 3.555, 15.623], [10.145, 5.683, 12.36], [2.698, 7.939, 19.868], [6.444, 3.593, 12.255], [8.317, 2.59, 15.875], [6.292, 3.743, 15.864], [8.221, 3.156, 13.697], [3.113, 0.531, 12.392], [1.879, 8.135, 15.997], [-0.002, 3.274, 12.886], [9.794, 6.221, 18.865], [7.846, 7.166, 11.742], [0.115, 10.065, 16.513], [0.525, 6.178, 16.197], [5.053, 7.472, 14.726], [9.502, 8.07, 16.304], [2.244, 3.216, 13.869]]}, "notes_on_the_results": {"known_limit": "Where our DFT code holds a lanthanide's 4f shell in the core, it uses pslibrary's PAW files with an added f projector. That projector was set by agreement with VASP, so a repeat in VASP isn't wholly independent. "}, "run_times": ["melt and quench of 2 cells with the learned potential PET-MAD, 64 runs (164 atoms): 2,078 to 4,706 s each on 4 vCPUs (AMD EPYC, Intel Xeon).", "r²SCAN relaxation in our DFT code, 128 runs (164 atoms): 149 to 1,070 s each on 16 vCPUs (AMD EPYC, Intel Xeon).", "HSE06 single point in our DFT code, 4 runs (164 atoms): 526 to 915 s each on 16 vCPUs (AMD EPYC, Intel Xeon)."]}